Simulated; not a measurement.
{"series": "decomposition of an adsorbed fragment, as the top layers change (reaction: GeCl₃* → GeCl₂* + Cl*; crystal: Si; face: (001)-2×1; cover of the other sites: none; site: the two atoms of one dimer; other atom's group: Cl)", "what_changes": "the top layers", "about": "These values are gathered from the members' own records, and the series may have further members that aren't given here. A pair of members is compared in the methods that have both. The methods disagree on it if two put it in opposite orders, each by more than any stated margin, and it's otherwise too close to tell if one is within that margin. Signs are counted likewise. A percentage is null where the mean size is within the margin. Agreement between methods doesn't show that they're right.", "quantities": [{"quantity": "the barrier from the lowest earlier minimum on the surface to the saddle, in eV", "methods_and_checks": ["Plane-wave PAW DFT on slabs in the DFT code, with no zero-point terms. A learned potential proposed the structures, r²SCAN+rVV10 converged them, and any other method is a single point on those. This sort of step missed our check against measurements. Against a barrier that we estimated from the measured lifetime of SiH₃ on Si(001) and an assumed prefactor, with zero-point terms added and the lowest of our mechanisms, r²SCAN+rVV10 was 0.34 eV too low (36% of its size). On the same structures the error was 0.34 eV (37%) in HSE06-D3(BJ), 0.53 eV (56%) in rev-vdW-DF2, 0.40 eV (43%) in RPBE. RPBE has no dispersion term, so can put a state that dispersion binds, as it does a large adsorbed molecule, far too high. The methods' agreement is therefore also counted without it."], "members": [{"member": "the crystal's own, at the two atoms of one dimer (Si–GeCl₃ and Si–Cl)", "note": "Its own record lists a doubt. ", "r²SCAN+rVV10": 0.35, "HSE06-D3(BJ)": 0.35, "rev-vdW-DF2": 0.27, "RPBE": 0.23}, {"member": "with its top layer of Ge, at the two atoms of one dimer (Ge–GeCl₃ and Ge–Cl)", "note": "Its own record lists a doubt. ", "r²SCAN+rVV10": 0.68, "HSE06-D3(BJ)": 0.71, "rev-vdW-DF2": 0.53, "RPBE": 0.63}], "agreement": {"margin": 0.03, "all methods but RPBE": {"on_each_member's_sign": {"agree": 2, "disagree": 0}, "on_each_pair's_order": {"agree": 1, "disagree": 0}}, "all methods": {"on_each_member's_sign": {"agree": 2, "disagree": 0}, "on_each_pair's_order": {"agree": 1, "disagree": 0}}, "HSE06-D3(BJ) against r²SCAN+rVV10": {"on_each_member's_sign": {"agree": 2, "disagree": 0}, "on_each_pair's_order": {"agree": 1, "disagree": 0}, "mean_difference": 0.015, "mean_absolute_difference_as_percent_of_the_mean_size": 2.9, "mean_absolute_difference_in_changes_between_members_as_percent_of_their_mean_size": 9.1}, "rev-vdW-DF2 against r²SCAN+rVV10": {"on_each_member's_sign": {"agree": 2, "disagree": 0}, "on_each_pair's_order": {"agree": 1, "disagree": 0}, "mean_difference": -0.115, "mean_absolute_difference_as_percent_of_the_mean_size": 22.3, "mean_absolute_difference_in_changes_between_members_as_percent_of_their_mean_size": 21.2}, "RPBE against r²SCAN+rVV10": {"on_each_member's_sign": {"agree": 2, "disagree": 0}, "on_each_pair's_order": {"agree": 1, "disagree": 0}, "mean_difference": -0.085, "mean_absolute_difference_as_percent_of_the_mean_size": 16.5, "mean_absolute_difference_in_changes_between_members_as_percent_of_their_mean_size": 21.2}}}, {"quantity": "the largest rise on the whole way from the reactants to the products, any desorption included, in eV", "methods_and_checks": ["Plane-wave PAW DFT on slabs in the DFT code, with no zero-point terms. A learned potential proposed the structures, r²SCAN+rVV10 converged them, and any other method is a single point on those. This sort of step missed our check against measurements. Against a barrier that we estimated from the measured lifetime of SiH₃ on Si(001) and an assumed prefactor, with zero-point terms added and the lowest of our mechanisms, r²SCAN+rVV10 was 0.34 eV too low (36% of its size). On the same structures the error was 0.34 eV (37%) in HSE06-D3(BJ), 0.53 eV (56%) in rev-vdW-DF2, 0.40 eV (43%) in RPBE. RPBE has no dispersion term, so can put a state that dispersion binds, as it does a large adsorbed molecule, far too high. The methods' agreement is therefore also counted without it."], "members": [{"member": "the crystal's own, at the two atoms of one dimer (Si–GeCl₃ and Si–Cl)", "note": "Its own record lists a doubt. ", "r²SCAN+rVV10": 0.35, "HSE06-D3(BJ)": 0.35, "rev-vdW-DF2": 0.27, "RPBE": 0.23}, {"member": "with its top layer of Ge, at the two atoms of one dimer (Ge–GeCl₃ and Ge–Cl)", "note": "Its own record lists a doubt. ", "r²SCAN+rVV10": 0.68, "HSE06-D3(BJ)": 0.71, "rev-vdW-DF2": 0.53, "RPBE": 0.63}], "agreement": {"margin": 0.03, "all methods but RPBE": {"on_each_member's_sign": {"agree": 2, "disagree": 0}, "on_each_pair's_order": {"agree": 1, "disagree": 0}}, "all methods": {"on_each_member's_sign": {"agree": 2, "disagree": 0}, "on_each_pair's_order": {"agree": 1, "disagree": 0}}, "HSE06-D3(BJ) against r²SCAN+rVV10": {"on_each_member's_sign": {"agree": 2, "disagree": 0}, "on_each_pair's_order": {"agree": 1, "disagree": 0}, "mean_difference": 0.015, "mean_absolute_difference_as_percent_of_the_mean_size": 2.9, "mean_absolute_difference_in_changes_between_members_as_percent_of_their_mean_size": 9.1}, "rev-vdW-DF2 against r²SCAN+rVV10": {"on_each_member's_sign": {"agree": 2, "disagree": 0}, "on_each_pair's_order": {"agree": 1, "disagree": 0}, "mean_difference": -0.115, "mean_absolute_difference_as_percent_of_the_mean_size": 22.3, "mean_absolute_difference_in_changes_between_members_as_percent_of_their_mean_size": 21.2}, "RPBE against r²SCAN+rVV10": {"on_each_member's_sign": {"agree": 2, "disagree": 0}, "on_each_pair's_order": {"agree": 1, "disagree": 0}, "mean_difference": -0.085, "mean_absolute_difference_as_percent_of_the_mean_size": 16.5, "mean_absolute_difference_in_changes_between_members_as_percent_of_their_mean_size": 21.2}}}, {"quantity": "the reaction energy, in eV", "methods_and_checks": ["Plane-wave PAW DFT on slabs in the DFT code, with no zero-point terms. A learned potential proposed the structures, r²SCAN+rVV10 converged them, and any other method is a single point on those. This sort of step missed our check against measurements. Against a barrier that we estimated from the measured lifetime of SiH₃ on Si(001) and an assumed prefactor, with zero-point terms added and the lowest of our mechanisms, r²SCAN+rVV10 was 0.34 eV too low (36% of its size). On the same structures the error was 0.34 eV (37%) in HSE06-D3(BJ), 0.53 eV (56%) in rev-vdW-DF2, 0.40 eV (43%) in RPBE. RPBE has no dispersion term, so can put a state that dispersion binds, as it does a large adsorbed molecule, far too high. The methods' agreement is therefore also counted without it."], "members": [{"member": "the crystal's own, at the two atoms of one dimer (Si–GeCl₃ and Si–Cl)", "note": "Its own record lists a doubt.", "r²SCAN+rVV10": -1.23, "HSE06-D3(BJ)": -1.17, "rev-vdW-DF2": -1.15, "RPBE": -1.06}, {"member": "with its top layer of Ge, at the two atoms of one dimer (Ge–GeCl₃ and Ge–Cl)", "note": "Its own record lists a doubt.", "r²SCAN+rVV10": -0.47, "HSE06-D3(BJ)": -0.44, "rev-vdW-DF2": -0.37, "RPBE": -0.31}], "agreement": {"margin": 0.03, "all methods but RPBE": {"on_each_member's_sign": {"agree": 2, "disagree": 0}, "on_each_pair's_order": {"agree": 1, "disagree": 0}}, "all methods": {"on_each_member's_sign": {"agree": 2, "disagree": 0}, "on_each_pair's_order": {"agree": 1, "disagree": 0}}, "HSE06-D3(BJ) against r²SCAN+rVV10": {"on_each_member's_sign": {"agree": 2, "disagree": 0}, "on_each_pair's_order": {"agree": 1, "disagree": 0}, "mean_difference": 0.045, "mean_absolute_difference_as_percent_of_the_mean_size": 5.3, "mean_absolute_difference_in_changes_between_members_as_percent_of_their_mean_size": 3.9}, "rev-vdW-DF2 against r²SCAN+rVV10": {"on_each_member's_sign": {"agree": 2, "disagree": 0}, "on_each_pair's_order": {"agree": 1, "disagree": 0}, "mean_difference": 0.09, "mean_absolute_difference_as_percent_of_the_mean_size": 10.6, "mean_absolute_difference_in_changes_between_members_as_percent_of_their_mean_size": 2.6}, "RPBE against r²SCAN+rVV10": {"on_each_member's_sign": {"agree": 2, "disagree": 0}, "on_each_pair's_order": {"agree": 1, "disagree": 0}, "mean_difference": 0.165, "mean_absolute_difference_as_percent_of_the_mean_size": 19.4, "mean_absolute_difference_in_changes_between_members_as_percent_of_their_mean_size": 1.3}}}]}